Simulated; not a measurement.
{"formula": "Ba2ZnSb2", "space_group": "Ibam", "property": "point defect", "of": {"defect": "Ba on Zn's site"}, "method": {"name": "HSE06 supercell at one k-point, with the atoms held where r²SCAN+rVV10 left them after a search in PBEsol, and corrected for its size", "program": "VASP 6.6.1, with our DFT code for the band gap and the permittivities, and pydefect 0.10.1 for the correction", "known_error": "This sort of defect wasn't checked systematically, but donors' levels deeper than 0.1 eV were 0.3 eV from measured ones on average, and anion vacancies' 0.5 eV."}, "notes": ["Charges from +2 to −2 were calculated, in a supercell of 50 atoms whose images lie 13.1 Å apart. There, at one mean-value k-point, away from Γ, VASP relaxed 13 defect structures with PBEsol, and then, with r²SCAN+rVV10, the best at each charge that the defect held. A relaxation stops, often at its first step in the second functional, once it is predicted to gain under 4 meV more in the first or 8 meV in the second, and that gain is counted. One that runs out of steps may have up to 50 meV left. The size correction (after Kumagai and Oba) uses a static permittivity of 16 to 23 by axis.", "An electron that might trap itself beside it wasn't sought. Only the nearest neighbours are listed, so longer bonds may be left out.", "The remaining notes are on the crystal's structure and ground state.", "Without spin–orbit coupling, a narrow gap in r²SCAN+rVV10 of a compound of Sb, Te, Hg or Tl can be too wide as well as too narrow.", "With spin–orbit coupling a gap in r²SCAN+rVV10 is usually too narrow, so it needn't be nearer the real one than the gap without."], "values": {"host_band_gap_eV": 0.8, "stable_charges": [0], "transition_levels": []}, "structure": {"cell": {"a": 7.197, "b": 14.161, "c": 6.966}, "sites": [["Ba", "8j", 0.2038, 0.3632, 0], ["Zn", "4a", 0, 0, 0.25], ["Sb", "8j", 0.2054, 0.1104, 0]], "relaxed_in": "r²SCAN+rVV10", "starting_structure": "a measured one from the Crystallography Open Database"}, "ground_state": {"method": "r²SCAN+rVV10", "program": "our DFT code", "energy_above_hull_meV_per_atom": 0, "magnetic_order": "none"}, "notes_on_the_results": {"notes": ["VASP then ran HSE06 on one of the defect's structures and on the perfect cell, with the atoms held. Those are the states that were stable in r²SCAN or might become so, and the hybrid hasn't tested any other charge. The valence-band top is the perfect cell's highest level, moved by r²SCAN's step from its k-point to the true top, and the gap of 0.8 eV is HSE06's by our DFT code. These values leave out spin–orbit coupling, which narrows the ground state's gap by 0.20 eV.", "The defect is neutral at every Fermi level, with no level found in the gap. No positive state was found to be stable in the gap. No negative state was found to be stable in the gap.", "Counting from the valence-band top, the study from r²SCAN+rVV10's energies, in the same gap, has no level in the gap.", "At a charge of 0, it has 4 Sb at 3.14 Å, 4 Ba at 3.50 Å and 2 Zn at 3.52 Å, where Zn had 4 Sb at 2.77 Å, 4 Ba at 3.37 Å and 2 Zn at 3.48 Å."]}, "run_times": {"this_property": ["Our DFT code, r²SCAN single point, 2 runs (10 atoms): 12 s (32 k-points) and 15 s (128 k-points) on 4 vCPUs (AMD EPYC).", "Our DFT code, r²SCAN single point with band energies (10 atoms, 72 k-points, bands at 80 k-points): 10 s on 16 vCPUs (AMD EPYC).", "Our DFT code, r²SCAN single point with band energies, 2 runs (10 atoms): 9 s (48 k-points, bands at 4 k-points) and 18 s (72 k-points, bands at 22 k-points) on 4 vCPUs.", "Our DFT code, HSE06 single point with band energies (10 atoms, 48 k-points, bands at 2 k-points): 3.6 min on 16 vCPUs (AMD EPYC).", "Our DFT code, r²SCAN DFPT Γ-point phonons, permittivity and Born charges with their ground state (10 atoms, 128 k-points, further k-points of its own for the field's response): 8.3 min on 4 vCPUs (Intel Xeon 6975P-C).", "pydefect, finite-size charge corrections, 11 runs: 2 to 4 s each on 4 vCPUs (AMD EPYC), summing to 30 s.", "Its runs, timed or not, include those on the perfect crystal, and the semilocal search for the defect's structures."]}}